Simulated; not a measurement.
{"formula": "Tl2MgMnF6", "space_group": "Fm-3m", "property": "effective masses", "method": {"name": "r²SCAN+U without spin–orbit coupling or phonons, as the bare bands' conductivity masses, averaged over each edge's carriers at 300 K", "program": "The DFT code and BoltzTraP2 26.3.1"}, "notes": ["The distance to the next band is the least at one k-point, among the states within 0.1 eV of the edge.", "The masses are averaged over magnetic domains.", "Spin–orbit coupling on its heavy atoms can change the masses markedly.", "The moments are held in their order, which a real crystal may have lost at 300 K. Another order, even of nearly the same energy, can halve or double a heavy mass.", "These masses can depend strongly on the U, and with the same U two codes differed by a quarter in one of our tests. Real carriers in such a crystal may hop as small polarons, which are left out.", "The remaining notes are on the crystal's structure and ground state.", "In our tests on five chlorides and bromides, the gap in r²SCAN with a U was up to 1.5 eV too narrow. We have tested no fluoride, whose gap may be several eV too narrow.", "With spin–orbit coupling a gap in r²SCAN+U is usually too narrow, so it needn't be nearer the real one than the gap without.", "r²SCAN+U can choose the wrong magnetic order, or give one to a crystal that really has none."], "caution": "Some of these results are doubtful; see the notes after them.", "structure": {"cell": {"a": 8.316}, "sites": [["Tl", "8c", 0.25, 0.25, 0.25], ["Mg", "4a", 0, 0, 0], ["Mn", "4b", 0.5, 0.5, 0.5], ["F", "24e", 0.2423, 0, 0]], "relaxed_in": "r²SCAN+U (U = 1.7 eV on Mn)", "starting_structure": "a calculated one from the Alexandria database"}, "values": {"electron_mass_mₑ": 0.49, "electron_density_of_states_mass_mₑ": 0.5, "effective_density_of_conduction_states_at_300_K_per_cm3": 8.9e+18, "distance_to_the_next_conduction_band_of_its_spin_eV": 0.17, "hole_mass_mₑ": 8.8, "hole_density_of_states_mass_mₑ": 9.0, "effective_density_of_valence_states_at_300_K_per_cm3": 6.8e+20, "distance_to_the_next_valence_band_of_its_spin_eV": 0.01}, "ground_state": {"method": "r²SCAN+U", "program": "dft", "energy_above_hull_meV_per_atom": 0, "magnetic_order": "antiferromagnetic", "kind_of_order_is_decided_in_this_method": false}, "notes_on_the_results": {"notes": ["The magnetic cell is twice as large as the crystal's primitive cell. That folds the bands, so the next band can be the same one, brought from another wavevector.", "The remaining notes are on the crystal's structure and ground state.", "The magnetic order is undecided, since the lowest states are too close to rank with confidence.", "The gap depends on the order: in r²SCAN+U and on the same k-points, another state, with a net moment of 5.0 μB per formula unit, has a gap that is 0.07 eV wider."], "on_the_method": {"known_error": "We have no test on magnets or on bands as narrow as its holes', whose masses depend strongly on the functional and the U, and whose real carriers often hop as small polarons."}}, "run_times": {"this_property": ["r²SCAN+U single point with band energies, 6 runs (20 atoms, 216 k-points, spin-polarised): from 15 s (bands at 1 k-point) to 42 s (bands at 320 k-points) on 16 vCPUs, summing to 2.9 min.", "BoltzTraP2, band interpolation and Boltzmann transport (20 atoms, 8 bands, 347 irreducible k-points): 8 s on 4 vCPUs (Intel Xeon).", "Together these used 47 vCPU-minutes."]}}